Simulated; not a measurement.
{"formula": "Co2PdPt4Cu", "space_group": "P4mm", "property": "Bader charges", "method": {"name": "r²SCAN, with Bader's analysis of the density", "program": "our DFT code", "known_error": "In our tests on over 100 crystals, our DFT code's and VASP's mean charges of an element differed by 0.01 e in the median, and by about 0.3 e at most, in perchlorates, where our DFT code's match a calculation with all the electrons."}, "notes": ["Sites are numbered by element in the order of the structure's list, and are given only where an element's atoms differ by 0.05 e or more.", "A Bader charge is not an oxidation state: in a salt it's usually smaller, and in an alloy it also counts how the atoms share the space.", "Our own script averages the atoms' charges, and gives any maximum of the density on a bond between two like atoms of a non-metal or metalloid to those atoms.", "Electrons between the atoms, as in an electride, count as an atom's unless the density has a maximum there.", "The values leave out spin–orbit coupling.", "The remaining notes are on the crystal's structure and ground state.", "r²SCAN puts the magnetic metals Cr, Fe and Co too low in energy beside many of their compounds, so one that has been made can seem unstable, most of all where that element is among its competing phases.", "r²SCAN can give a metal moments that are too large, or that the real one lacks, and can choose the wrong order."], "caution": "The crystal's structure or ground state is in some doubt; see the notes after the results.", "values": {"mean_charges_e": {"Co": 0.62, "Pd": 0.1, "Pt": -0.43, "Cu": 0.39}, "charges_of_unlike_sites_e": {"Pt1": -0.58, "Pt2": -0.36, "Pt3": -0.28, "Pt4": -0.49}, "mean_basin_volumes_Å3": {"Co": 9.9, "Pd": 14.1, "Pt": 16.6, "Cu": 10.1}}, "structure": {"cell": {"a": 2.711, "c": 15.037}, "sites": [["Co", "1a", 0, 0, 0], ["Co", "1a", 0, 0, 0.2458], ["Pd", "1a", 0, 0, 0.5017], ["Pt", "1b", 0.5, 0.5, 0.1228], ["Pt", "1b", 0.5, 0.5, 0.3639], ["Pt", "1b", 0.5, 0.5, 0.6378], ["Pt", "1b", 0.5, 0.5, 0.8813], ["Cu", "1a", 0, 0, 0.758]], "relaxed_in": "r²SCAN", "starting_structure": "a calculated one, made by putting other elements into a structure from the Materials Project or the Crystallography Open Database and relaxing it with the learned potential PET-OMat"}, "ground_state": {"method": "r²SCAN", "program": "our DFT code", "energy_above_hull_meV_per_atom": 19, "magnetic_order": "ferromagnetic", "kind_of_order_is_decided_in_this_method": false}, "notes_on_the_results": {"notes": ["The remaining notes are on the crystal's structure and ground state.", "The magnetic order is undecided, since the lowest states are too close to rank with confidence."]}, "run_times": {"this_property": ["Our DFT code, r²SCAN single point with Bader charges (8 atoms, 784 k-points, spin-polarised): 3.2 min on 4 vCPUs (AMD EPYC)."]}}